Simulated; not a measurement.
{"formula": "BaCa(SeO4)2", "space_group": "R-3", "property": "band gap under pressure", "method": {"name": "r²SCAN, from cells of slightly less and more volume with the shape and atoms relaxed, at 0 K", "program": "dft", "known_error": "In our tests of r²SCAN on nine mostly stiff crystals without moments, the gap's dE/d ln V was on average 1.0 eV from the measured one and its dE/dP 7 meV per GPa, though a soft crystal's error per GPa can be many times that."}, "notes": ["The remaining notes are on the crystal's structure and ground state.", "The gap in r²SCAN is typically 20 to 30% too narrow, by our tests."], "values": {"gap_slope_with_pressure_meV_per_GPa": 31.3, "gap_slope_with_log_volume_eV": -1.45, "least_direct_gap_slope_with_log_volume_eV": -1.45, "hydrostatic_bulk_modulus_GPa": 46.4}, "structure": {"cell": {"a": 5.222, "c": 22.931}, "sites": [["Ba", "3a", 0, 0, 0], ["Ca", "3b", 0, 0, 0.5], ["Se", "6c", 0, 0, 0.2502], ["O", "6c", 0, 0, 0.3221], ["O", "18f", 0.0164, 0.3083, 0.7716]], "relaxed_in": "r²SCAN", "starting_structure": "a calculated one from the Alexandria database"}, "ground_state": {"method": "r²SCAN", "program": "dft", "energy_above_hull_meV_per_atom": 36, "band_gap_eV": 4.8, "magnetic_order": "none"}, "notes_on_the_results": {"notes": ["With 2% less and more volume (steps of 0.02 in ln V), and the shape and atoms relaxed, the pressure changes by +0.98 and −0.88 GPa, which is a bulk modulus of 46.4 GPa. Each 1% of volume changes a by 0.23% and c by 0.55%.", "The r²SCAN gap changes by +29 meV when squeezed and by −29 meV when stretched, so dE/d ln V is −1.45 eV and dE/dP is 31.3 meV per GPa.", "The gap stays direct, so the least direct gap has nearly the same slope."]}, "run_times": {"this_property": ["r²SCAN relaxation in a fixed cell, 5 runs (12 atoms, 196 k-points): from 7 s (2 steps) to 12 s (4 steps) on 16 vCPUs (AMD EPYC), summing to 46 s.", "r²SCAN single point with band energies, 3 runs (12 atoms, 49 k-points, bands at 32 k-points): 11 s each on 4 vCPUs (AMD EPYC), summing to 33 s.", "Together these used 14 vCPU-minutes."]}}